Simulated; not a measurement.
{"title": "The resistivity that dilute O adds to PtAl", "method": "Plane-wave PAW DFT in our DFT code, at 570 eV with a Fermi–Dirac smearing of 0.1 eV. In a small cell of 64 sites, r²SCAN relaxed each defect from one or more shaken starts with no symmetry, and the lowest end was searched for lower electronic and magnetic states in each functional but LAK, which is run without spin, and only where r²SCAN finds no moment. A moment that gains under 0.01 eV is dropped. That form, and up to two within 0.2 eV of it, were then relaxed with their symmetry held in a large cell of 216 sites at the crystal's own lattice, which chose between them. The resistivity is that of a lone defect in the infinite metal, to all orders in the large cell's self-consistent potential (on 3×3×3 k-points), and is averaged over its equivalent sites and orientations. One at.% is one defect for each 100 of the crystal's atoms. At the Al site, a separate search in that small cell began with the guest in holes beside the empty site, or in the place of an unlike neighbour that had moved onto it. A few of its lowest new ends were further starts, and were ranked in the large cell too. One is taken if it's lower by about 0.02 eV or more. At the Al site, a lower form of another sort, with the guest well off that site or a host atom off its own, is given separately, as a pair. Its gain is from the final runs, while the energies of the next lowest ends are the relaxations', so the two can differ. PBEsol, RPBE and LAK take the same structure, scaled to their own volume of the crystal. It's the cold, dilute limit, with no phonons, clusters or Kondo effect, and with no spin–orbit coupling unless that is named.", "our tests": "In our r²SCAN tests on about ten symmetric defects in six good metals, a denser mesh or a smearing of 0.04 eV changed the resistivity by at most 2%, and a cell of half the size by at most 4% (or 5% for one very weak scatterer). On 28 impurities' places, about twice as many fresh starts of the same kinds found nothing lower by more than about 0.01 eV, but other kinds of start often did. The functionals' spread is no bound on the error. Every guest between the sites also had a separate search, which began with it in a host atom's place. That found a lower form for about one in twelve, all in compounds, and their records give that form or tell of it. About half of all the guests between the sites also had a wider search in VASP, which led to a form lower than ours for about 4% of them, so some of the rest probably have one too. Where H, B, C, N, O, F, P, S, Cl or Ar stands for a host atom, it was also searched from farther off that site. That found a lower form or pair at about one site in five, as their records say. Other guests had that search only in a few roomy hosts. About 600 of the searched sites also had a wider search in VASP, which led to a still lower form or pair at about 4% of them, so some of the rest probably have one too.", "lab check": "This method passed its lab check on elemental metals. The main method differed from the measured residual resistivities of 67 solutes and vacancies, in 12 elemental metals, by 30% on average, where our limit for passing is 35%. The 6 vacancies were off by a factor of 1.6 on average (5 too high), and the 12 solutes in cobalt by a factor of 1.6 on average (11 too low). The worst was a magnetic solute, too low by a factor of 4.9 in r²SCAN, but within a quarter in three other functionals. The main method differed from 6 less certain values, among them Ru's only two, by a factor of 2.3 on average. We found no measurement for Rh, Ir or a compound.", "host": {"formula": "PtAl", "structure": "B20", "space group": "P2_13 (198)", "a, b and c in r²SCAN, Å": [4.88, 4.88, 4.88]}, "defects": [{"defect": "O between the sites", "the added resistivity in the dilute limit, in µΩ·cm per at.%, as a mean over directions": {"r²SCAN": 75.2, "PBEsol": 74.1, "RPBE": 83.2, "LAK": 77.4}, "the methods' range, as % of their mean": 12, "that resistivity from the small cell, in r²SCAN": {"relaxed": 66.4, "relaxed, with spin–orbit coupling": 87.7}, "the relaxed defect, in r²SCAN": {"nearest atoms' distances from it, Å (and those of their sites in the perfect crystal)": ["3 Al at 1.82 (1.77)", "1 Pt at 2.15 (1.65)"], "largest move of a host atom, Å": 0.5, "swelling of the crystal at a fixed number of sites, Å³, from the stress": 13.1, "Bader charge, e": -1.67, "host atoms' median Bader charges, e": {"Al": 2.21, "Pt": -2.21}}, "search": {"starts": 7, "of which ended in this form": 4, "next lowest ends, in r²SCAN": [{"eV higher, in the small cell": 0.25, "nearest atoms": {"Al": 2, "Pt": 1}, "shortest distance, Å": 1.77}]}, "doubts": ["Some of these results are doubtful; see the notes after them."], "notes_on_the_results": {"doubts": ["Defects add very much in this crystal, as they do in semimetals. The value is only the slope at vanishing concentration, with the pure, cold crystal's Fermi level. A whole at.% would shift and blur the bands, and may add far less, as it may at room temperature.", "Spin–orbit coupling, which these values lack, raises the small cell's by 32%."]}}, {"defect": "O bound to a vacancy on the Al site", "the added resistivity in the dilute limit, in µΩ·cm per at.%, as a mean over directions": {"r²SCAN": 140.0, "PBEsol": 140.0, "RPBE": 129.0, "LAK": 144.0}, "the methods' range, as % of their mean": 11, "that resistivity from the small cell, in r²SCAN": {"relaxed": 156.0, "with the host's atoms left on their sites": 129.0, "relaxed, with spin–orbit coupling": 180.0}, "the relaxed defect, in r²SCAN": {"nearest atoms' distances from it, Å (and those of their sites in the perfect crystal)": ["1 Al at 1.79 (1.73)", "1 Al at 1.90 (2.12)", "1 Pt at 2.23 (1.95)"], "largest move of a host atom, Å": 0.28, "distance from the site's middle, Å": 1.45, "swelling of the crystal at a fixed number of sites, Å³, from the stress": 2.9, "Bader charge, e": -1.4, "host atoms' median Bader charges, e": {"Al": 2.21, "Pt": -2.21}}, "search": {"starts": 7, "of which ended in this form": 6, "next lowest ends, in r²SCAN": [{"eV higher, in the large cell": 0.07, "nearest atoms": {"Al": 1}, "shortest distance, Å": 1.77}]}, "doubts": ["Some of these results are doubtful; see the notes after them."], "notes_on_the_results": {"doubts": ["Defects add very much in this crystal, as they do in semimetals. The value is only the slope at vanishing concentration, with the pure, cold crystal's Fermi level. A whole at.% would shift and blur the bands, and may add far less, as it may at room temperature.", "Spin–orbit coupling, which these values lack, raises the small cell's by 15%.", "In r²SCAN it's only metastable, since the same atoms are 1.19 eV lower as a pair: O at a vacancy of Pt, near Pt on the Al site."]}}, {"defect": "O bound to a vacancy on the Pt site", "the added resistivity in the dilute limit, in µΩ·cm per at.%, as a mean over directions": {"r²SCAN": 185.0, "PBEsol": 187.0, "RPBE": 131.0, "LAK": 191.0}, "the methods' range, as % of their mean": 35, "that resistivity from the small cell, in r²SCAN": {"relaxed": 170.0, "with the host's atoms left on their sites": 228.0, "relaxed, with spin–orbit coupling": 178.0}, "the relaxed defect, in r²SCAN": {"nearest atoms' distances from it, Å (and those of their sites in the perfect crystal)": ["3 Al at 1.84 (1.92)"], "largest move of a host atom, Å": 0.13, "distance from the site's middle, Å": 1.15, "swelling of the crystal at a fixed number of sites, Å³, from the stress": -0.1, "Bader charge, e": -1.75, "host atoms' median Bader charges, e": {"Al": 2.21, "Pt": -2.21}}, "search": {"starts": 7, "of which ended in this form": 5, "next lowest ends, in r²SCAN": [{"eV higher, in the small cell": 0.87, "nearest atoms": {"Al": 4}, "shortest distance, Å": 1.92}, {"eV higher, in the small cell": 2.51, "nearest atoms": {"Al": 3, "Pt": 1}, "shortest distance, Å": 1.81}]}, "doubts": ["Some of these results are doubtful; see the notes after them."], "notes_on_the_results": {"doubts": ["Defects add very much in this crystal, as they do in semimetals. The value is only the slope at vanishing concentration, with the pure, cold crystal's Fermi level. A whole at.% would shift and blur the bands, and may add far less, as it may at room temperature."]}}], "lower pairs": [{"defect": "O at a vacancy of Pt, near Pt on the Al site", "the added resistivity in the dilute limit, in µΩ·cm per at.%, as a mean over directions": {"r²SCAN": 202.0, "PBEsol": 205.0, "RPBE": 155.0, "LAK": 204.0}, "the methods' range, as % of their mean": 26, "its energy less that of O bound to a vacancy on the Al site, which has the same atoms, eV": {"r²SCAN": -1.19, "PBEsol": -1.17, "RPBE": -1.07}, "that resistivity from the small cell, in r²SCAN": {"relaxed": 195.0, "relaxed, with spin–orbit coupling": 218.0}, "the relaxed defect, in r²SCAN": {"nearest atoms' distances from it, Å (and those of their sites in the perfect crystal)": ["1 Al at 1.83 (1.85)", "1 Al at 1.83 (1.91)", "1 Al at 1.84 (2.02)"], "largest move of a host atom, Å": 2.52, "distance from the site's middle, Å": 3.23, "its distance from the nearest site, which is Pt's, Å": 1.14, "host atoms that moved over 1 Å": ["Pt by 2.52 Å, to 0.11 Å from the nearest site, which is Al's"], "swelling of the crystal at a fixed number of sites, Å³, from the stress": 2.6, "Bader charge, e": -1.74, "host atoms' median Bader charges, e": {"Al": 2.21, "Pt": -2.21}}, "search": {"starts": 9, "of which ended in this form": 1, "next lowest ends, in r²SCAN": [{"eV higher, in the large cell": 0.06, "nearest atoms": {"Al": 3}, "shortest distance, Å": 1.85}, {"eV higher, in the large cell": 1.21, "nearest atoms": {"Al": 2, "Pt": 1}, "shortest distance, Å": 1.79}]}, "doubts": ["Some of these results are doubtful; see the notes after them."], "notes_on_the_results": {"doubts": ["Defects add very much in this crystal, as they do in semimetals. The value is only the slope at vanishing concentration, with the pure, cold crystal's Fermi level. A whole at.% would shift and blur the bands, and may add far less, as it may at room temperature."]}}], "where it sits": {"about": "Each place's energy over the lowest one's, in eV, with any host atom that it replaces returned to the crystal. Vibrations are left out, and this doesn't say how much dissolves. Those of the lower pairs that have a displaced host atom are left out of all this, and can be the lowest near a bound. The energies depend on the host's chemical potentials, and are given at the two outer bounds, where one of its own point defects costs nothing. A compound that forms a second phase first can stop an eV or more short of either. A functional is left out if those defects lack it, or if in it they would form by themselves. A place that is lowest at both bounds is lowest at any composition, and otherwise these don't settle it. From the small cell to the large one, the difference between the host's two chemical potentials moves in r²SCAN by about 0.3 eV at the bound that is rich in Al, so these energies may not have converged.", "at the bound that is rich in Pt": {"between the sites": {"r²SCAN": 0.06, "PBEsol": 0.02, "RPBE": 0.1}, "bound to a vacancy on the Al site": {"r²SCAN": 0.73, "PBEsol": 0.77, "RPBE": 0.69}, "bound to a vacancy on the Pt site": {"r²SCAN": 0.0, "PBEsol": 0.0, "RPBE": 0.0}}, "at the bound that is rich in Al": {"between the sites": {"r²SCAN": 2.04, "PBEsol": 1.93, "RPBE": 1.87}, "bound to a vacancy on the Al site": {"r²SCAN": 4.68, "PBEsol": 4.58, "RPBE": 4.22}, "bound to a vacancy on the Pt site": {"r²SCAN": 0.0, "PBEsol": 0.0, "RPBE": 0.0}}, "halfway between those": {"between the sites": {"r²SCAN": 1.05, "PBEsol": 0.98, "RPBE": 0.98}, "bound to a vacancy on the Al site": {"r²SCAN": 2.7, "PBEsol": 2.68, "RPBE": 2.45}, "bound to a vacancy on the Pt site": {"r²SCAN": 0.0, "PBEsol": 0.0, "RPBE": 0.0}}}, "series": ["The resistivity of O between the sites in conductors for wiring (those whose own defects typically add over 60 µΩ·cm per at.%)", "The resistivity of foreign atoms between the sites of PtAl", "The resistivity of O in place of an atom in conductors for wiring (those whose own defects typically add over 60 µΩ·cm per at.%)", "The resistivity of foreign atoms on the Al site of PtAl", "The resistivity of foreign atoms on the Pt site of PtAl", "The resistivity of O paired with a vacancy or a displaced atom in conductors for wiring (those whose own defects typically add over 60 µΩ·cm per at.%)"], "structures, in r²SCAN": {"crystal": {"primitive vectors, Å": [[4.8798, 0.0, 0.0], [0.0, 4.8798, 0.0], [0.0, 0.0, 4.8798]], "atoms, Å": ["Al 4.1192 4.1192 4.1192", "Al 3.2006 0.7606 1.6793", "Al 1.6793 3.2006 0.7606", "Al 0.7606 1.6793 3.2006", "Pt 0.756 0.756 0.756", "Pt 1.684 4.1239 3.1959", "Pt 3.1959 1.684 4.1239", "Pt 4.1239 3.1959 1.684"], "supercell, in primitive vectors": [[3, 0, 0], [0, 3, 0], [0, 0, 3]]}, "O between the sites": {"place in the crystal, Å": [-0.73, 0.73, 3.17], "nearest atoms, from there": ["O 0 0 0", "Al 1.583 0.893 -0.037", "Al -0.893 -0.037 -1.583", "Al 0.037 -1.583 0.893", "Pt -1.243 1.243 1.243", "Pt 1.562 0.018 -2.518", "Pt 2.518 -1.562 0.018", "Pt -0.018 -2.518 -1.562", "Pt 1.552 0.017 2.538", "Pt -0.017 2.538 -1.552", "Pt -2.538 -1.552 0.017", "Al -0.05 3.418 0.94", "Al -3.418 0.94 0.05", "Al -0.94 0.05 3.418", "Pt 2.376 3.361 0.02", "Pt -3.361 0.02 -2.376", "Pt -0.02 -2.376 3.361", "Pt 3.938 0.936 0.957", "Pt -0.936 0.957 -3.938", "Pt -0.957 -3.938 0.936", "Al 2.428 -2.428 -2.428", "Al 2.42 2.468 -2.426", "Al 2.426 -2.42 2.468", "Al -2.468 -2.426 -2.42", "Al 2.393 2.458 2.467", "Al -2.458 2.467 -2.393", "Al -2.467 -2.393 2.458"]}, "O bound to a vacancy on the Al site": {"place in the crystal, Å": [4.119, 4.119, 4.119], "nearest atoms, from there": ["O 1.03 -1.019 -0.057", "Pt -2.442 0.001 -0.908", "Pt -0.909 2.467 0.037", "Pt 1.493 1.539 1.534", "Pt -0.989 -2.462 0.005", "Pt -0.044 -0.882 -2.504", "Pt -0.018 -0.924 2.58", "Al 2.254 -0.913 1.387", "Pt 2.647 0.157 -1.039", "Al -0.909 1.51 -2.378", "Al -2.392 -0.884 1.507", "Al -0.905 1.493 2.401", "Al 1.497 2.419 -0.886", "Al 1.541 -2.512 -0.909", "Pt -3.36 1.521 1.511", "Pt 1.497 1.525 -3.375", "Pt 1.528 -3.467 1.565", "Al -3.335 2.432 -0.916", "Al -0.92 -3.344 -2.447", "Al -2.45 -0.906 -3.345", "Al -3.364 -2.431 -0.92", "Al -0.916 -3.354 2.448", "Al 2.44 -0.906 -3.367", "Pt 2.442 -0.006 3.921", "Pt 0.006 3.956 -2.433", "Pt 3.966 -2.439 0.03"]}, "O bound to a vacancy on the Pt site": {"place in the crystal, Å": [0.756, 0.756, 0.756], "nearest atoms, from there": ["O 0.662 0.662 0.662", "Al -1.44 -1.44 -1.44", "Al 2.383 0.066 0.903", "Al 0.903 2.383 0.066", "Al 0.066 0.903 2.383", "Al -0.013 0.86 -2.433", "Al 0.86 -2.433 -0.013", "Al -2.433 -0.013 0.86", "Pt 0.924 -1.488 -2.407", "Pt -2.407 0.924 -1.488", "Pt -1.488 -2.407 0.924", "Pt 2.512 0.944 -1.609", "Pt 0.944 -1.609 2.512", "Pt -1.609 2.512 0.944", "Al 3.334 -1.499 -1.517", "Al -1.517 3.334 -1.499", "Al -1.499 -1.517 3.334", "Pt 0.913 3.29 -2.398", "Pt 3.29 -2.398 0.913", "Pt -2.398 0.913 3.29", "Pt 0.927 3.387 2.455", "Pt 2.455 0.927 3.387", "Pt 3.387 2.455 0.927", "Al 0.002 -3.955 -2.43", "Al -2.43 0.002 -3.955", "Al -3.955 -2.43 0.002"]}, "O at a vacancy of Pt, near Pt on the Al site": {"place of the site that lost its atom, Å": [4.119, 4.119, 4.119], "nearest atoms, from there": ["Pt -0.096 -0.061 0.006", "Pt -0.999 2.522 0.018", "Pt 1.564 1.579 1.563", "Pt 2.536 0.025 -0.986", "Pt -0.06 -0.967 -2.546", "Pt 0.006 -0.99 2.557", "Pt -0.894 -2.651 -0.014", "Al -2.363 -0.822 1.308", "Al -0.974 1.381 -2.276", "Al -0.892 1.48 2.361", "Al 2.366 -0.874 1.484", "Al 1.473 2.37 -0.885", "Al 1.48 -2.374 -0.919", "O -3.137 -0.689 -0.36", "Pt 1.489 1.501 -3.351", "Pt 1.523 -3.368 1.533", "Pt -3.373 1.594 1.573", "Al -3.324 2.445 -0.943", "Al -3.39 -2.422 -0.878", "Al 2.439 -0.924 -3.374", "Al -0.939 -3.365 2.453", "Al -0.926 -3.371 -2.46", "Al -2.46 -0.872 -3.395", "Pt 0.008 3.921 -2.424", "Pt -2.439 0.027 3.92", "Pt 3.93 -2.423 0.013", "Al -4.829 -0.069 -0.024", "Pt -3.353 -3.374 1.52", "Pt -4.844 -0.917 2.429", "Pt -4.973 -0.933 -2.554", "Pt -5.841 -2.458 0.002"]}}, "run_times": ["r²SCAN relaxation of the perfect crystal in our DFT code (8 atoms): 20 s on 8 vCPUs (Intel Xeon).", "r²SCAN relaxations from several starts, without symmetry, in our DFT code, 5 runs (64 to 65 atoms): 218 to 4,503 s each on 16 vCPUs (AMD EPYC, Intel Xeon).", "r²SCAN search for lower electronic states in our DFT code, 4 runs (64 to 65 atoms): 356 to 785 s each on 16 vCPUs (AMD EPYC 9755, Intel Xeon, Intel Xeon 6975P-C).", "PBEsol stresses of the perfect crystal, for its volume, in our DFT code (8 atoms): 42 s on 8 vCPUs (AMD EPYC).", "PBEsol search for lower electronic states in our DFT code, 4 runs (64 to 65 atoms): 217 to 402 s each on 16 vCPUs (AMD EPYC 9755, Intel Xeon, Intel Xeon 6975P-C).", "RPBE stresses of the perfect crystal, for its volume, in our DFT code (8 atoms): 42 s on 8 vCPUs (AMD EPYC).", "RPBE search for lower electronic states in our DFT code, 4 runs (64 to 65 atoms): 103 to 376 s each on 16 vCPUs (AMD EPYC, Intel Xeon).", "r²SCAN relaxation in our DFT code, 3 runs (216 to 217 atoms): 922 to 1,157 s each on 16 vCPUs (AMD EPYC 9755, Intel Xeon).", "r²SCAN residual resistivity in our DFT code, 9 runs (64 to 217 atoms): 94 to 1,059 s each on 16 vCPUs (AMD EPYC, AMD EPYC 9755, Intel Xeon, Intel Xeon 6975P-C).", "PBEsol residual resistivity in our DFT code, 2 runs (216 to 217 atoms): 331 to 1,041 s each on 16 vCPUs (AMD EPYC, Intel Xeon Platinum 8488C).", "RPBE residual resistivity in our DFT code, 2 runs (216 to 217 atoms): 451 to 754 s each on 16 vCPUs (AMD EPYC, Intel Xeon 6975P-C).", "LAK stresses of the perfect crystal, for its volume, in our DFT code (8 atoms): 61 s on 8 vCPUs (AMD EPYC).", "LAK residual resistivity in our DFT code, 2 runs (216 to 217 atoms): 615 to 1,241 s each on 16 vCPUs (AMD EPYC 9755, Intel Xeon 6975P-C).", "r²SCAN+SOC residual resistivity in our DFT code, 2 runs (64 to 65 atoms): 786 to 889 s each on 16 vCPUs (AMD EPYC 9R45, Intel Xeon).", "r²SCAN single point on the perfect supercell in our DFT code, 2 runs (64 to 216 atoms): 20 to 72 s each on 16 vCPUs (AMD EPYC).", "PBEsol single point on the perfect supercell in our DFT code (216 atoms): 52 s on 16 vCPUs (AMD EPYC).", "RPBE single point on the perfect supercell in our DFT code (216 atoms): 52 s on 16 vCPUs (AMD EPYC).", "r²SCAN stresses of the perfect crystal, for its volume, in our DFT code (8 atoms): 42 s on 8 vCPUs (AMD EPYC).", "r²SCAN relaxation in our DFT code, in which at least one calculation stopped for want of memory, 3 runs: 376 to 1,366 s each on 16 vCPUs (Intel Xeon 6975P-C).", "r²SCAN relaxation in our DFT code, 3 runs (216 atoms): 32 to 38 s each on one H100.", "r²SCAN residual resistivity in our DFT code, in which at least one calculation stopped for want of memory: 1,204 s on 16 vCPUs (AMD EPYC 9755).", "r²SCAN residual resistivity in our DFT code (216 atoms): 52 s on one H100.", "PBEsol residual resistivity in our DFT code, in which at least one calculation stopped for want of memory, 2 runs: 538 to 1,035 s each on 16 vCPUs (AMD EPYC 9755, Intel Xeon).", "PBEsol residual resistivity in our DFT code, 2 runs (216 atoms): 31 to 34 s each on one H100.", "RPBE residual resistivity in our DFT code, in which at least one calculation stopped for want of memory, 2 runs: 583 to 905 s each on 16 vCPUs (AMD EPYC 9755, Intel Xeon).", "RPBE residual resistivity in our DFT code, 2 runs (216 atoms): 34 s each on one H100.", "LAK residual resistivity in our DFT code, in which at least one calculation stopped for want of memory, 2 runs: 337 to 694 s each on 16 vCPUs (AMD EPYC, Intel Xeon).", "LAK residual resistivity in our DFT code, 2 runs (216 atoms): 37 to 46 s each on one H100.", "r²SCAN+SOC residual resistivity in our DFT code, in which at least one calculation stopped for want of memory, 2 runs: 93 to 177 s each on 16 vCPUs (AMD EPYC, AMD EPYC 9755).", "r²SCAN+SOC residual resistivity in our DFT code, 2 runs (64 atoms): 49 to 58 s each on one H100."]}